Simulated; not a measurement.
{"formula": "MoIr2Ge3", "space_group": "Pmc2_1", "property": "plasma frequency and Fermi velocity", "method": {"name": "r²SCAN", "program": "The DFT code and BoltzTraP2 26.3.1", "known_error": "In our tests on 28 metals, its plasma frequencies missed the measured ones by 13% in the median and were mostly too high, most of all in the magnets Fe and FeSn, at 1.7 and 2.6 times the measured."}, "notes": ["BoltzTraP2 interpolated the bands from 1276 irreducible k-points. The sums over the Fermi surface are at 300 K, without spin–orbit coupling. The plasma frequency is Drude's, unscreened. All electrons are taken to have one mean free path λ, which isn't calculated. Correlations that make electrons heavier are left out."], "values": {"plasma_frequency_eV": 2.98, "rms_fermi_velocity_1e5_m_per_s": 2.59, "resistivity_times_mean_free_path_1e-16_ohm_m2": 16.3, "lowest_plasma_frequency_eV": 1.94, "highest_plasma_frequency_eV": 3.89, "resistivity_times_mean_free_path_along_best_axis_1e-16_ohm_m2": 11.0, "resistivity_times_mean_free_path_along_worst_axis_1e-16_ohm_m2": 31.5}, "structure": {"cell": {"a": 3.61, "b": 9.414, "c": 5.537}, "sites": [["Mo", "2a", 0, 0.1, 0], ["Ir", "2a", 0, 0.2123, 0.4909], ["Ir", "2b", 0.5, 0.4736, 0.4934], ["Ge", "2a", 0, 0.3871, 0.8112], ["Ge", "2b", 0.5, 0.0706, 0.6673], ["Ge", "2b", 0.5, 0.2793, 0.184]], "relaxed_in": "r²SCAN", "starting_structure": "a calculated one from the Alexandria database"}, "ground_state": {"method": "r²SCAN", "program": "dft", "energy_above_hull_meV_per_atom": 99, "magnetic_order": "none"}, "notes_on_the_results": {"notes": ["The plasma frequency is 3.89 eV along a, 2.77 along c and 1.94 along b, with a root mean square of 2.98. On their own k-mesh, these sums have 0.79 states per eV and atom at the Fermi level.", "The resistivity times λ is 11.0 × 10⁻¹⁶ Ω m² along a, 16.2 along c and 31.5 along b, with a harmonic mean of 16.3."]}, "run_times": {"this_property": ["r²SCAN single point with band energies, 7 runs (12 atoms, 240 k-points): from 15 s (bands at 189 k-points) to 96 s (bands at 320 k-points) on 16 vCPUs, summing to 4.5 min.", "BoltzTraP2, band interpolation and Boltzmann transport, 4 runs (12 atoms, 7 bands): from 3 s (80 irreducible k-points) to 10 s (1,276 irreducible k-points) on 4 vCPUs (AMD EPYC), summing to 21 s.", "Together these used 74 vCPU-minutes."]}}